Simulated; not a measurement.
{"formula": "Ca3Au8Bi", "space_group": "P3m1", "property": "plasma frequency and Fermi velocity", "method": {"name": "r²SCAN", "program": "The DFT code and BoltzTraP2 26.3.1", "known_error": "In our tests on 28 metals, its plasma frequencies missed the measured ones by 13% in the median and were mostly too high, most of all in the magnets Fe and FeSn, at 1.7 and 2.6 times the measured."}, "notes": ["BoltzTraP2 interpolated the bands from 1939 irreducible k-points. The sums over the Fermi surface are at 300 K, without spin–orbit coupling. The plasma frequency is Drude's, unscreened. All electrons are taken to have one mean free path λ, which isn't calculated. Correlations that make electrons heavier are left out."], "structure": {"cell": {"a": 5.609, "c": 9.39}, "sites": [["Ca", "1a", 0, 0, 0], ["Ca", "1a", 0, 0, 0.3915], ["Ca", "1b", "1/3", "2/3", 0.5419], ["Au", "1c", "2/3", "1/3", 0.4546], ["Au", "1c", "2/3", "1/3", 0.9581], ["Au", "3d", 0.4973, 0.5027, 0.2157], ["Au", "3d", 0.8359, 0.1641, 0.6978], ["Bi", "1b", "1/3", "2/3", 0.9105]], "relaxed_in": "r²SCAN", "starting_structure": "a calculated one from the Alexandria database"}, "values": {"plasma_frequency_eV": 3.41, "rms_fermi_velocity_1e5_m_per_s": 5.52, "resistivity_times_mean_free_path_1e-16_ohm_m2": 24.7, "lowest_plasma_frequency_eV": 3.16, "highest_plasma_frequency_eV": 3.53, "resistivity_times_mean_free_path_along_best_axis_1e-16_ohm_m2": 22.6, "resistivity_times_mean_free_path_along_worst_axis_1e-16_ohm_m2": 30.3}, "ground_state": {"method": "r²SCAN", "program": "dft", "energy_above_hull_meV_per_atom": 69, "magnetic_order": "none"}, "notes_on_the_results": {"notes": ["The plasma frequency is 3.53 eV in the ab plane and 3.16 along c, with a root mean square of 3.41. On their own k-mesh, these sums have 0.31 states per eV and atom at the Fermi level.", "The resistivity times λ is 22.6 × 10⁻¹⁶ Ω m² in the ab plane and 30.3 along c, with a harmonic mean of 24.7."]}, "run_times": {"this_property": ["r²SCAN single point with band energies, 10 runs (12 atoms, 240 k-points): from 9 s (bands at 44 k-points) to 81 s (bands at 320 k-points) on 16 vCPUs, summing to 7.6 min.", "BoltzTraP2, band interpolation and Boltzmann transport, 5 runs (12 atoms, 5 bands): from 3 s (44 irreducible k-points) to 19 s (1,939 irreducible k-points) on 4 vCPUs (Intel Xeon), summing to 34 s.", "Together these used 2.1 vCPU-hours."]}}